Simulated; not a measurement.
{"formula": "YSc2Zr", "space_group": "Amm2", "property": "plasma frequency and Fermi velocity", "method": {"name": "r²SCAN", "program": "The DFT code and BoltzTraP2 26.3.1", "known_error": "In our tests on 28 metals, its plasma frequencies missed the measured ones by 13% in the median and were mostly too high, most of all in the magnets Fe and FeSn, at 1.7 and 2.6 times the measured."}, "notes": ["BoltzTraP2 interpolated the bands from 352 irreducible k-points. The sums over the Fermi surface are at 300 K, without spin–orbit coupling. The plasma frequency is Drude's, unscreened. All electrons are taken to have one mean free path λ, which isn't calculated. Correlations that make electrons heavier are left out."], "structure": {"cell": {"a": 5.123, "b": 3.274, "c": 12.416}, "sites": [["Y", "2a", 0, 0, 0], ["Sc", "2a", 0, 0, 0.2554], ["Sc", "2b", 0.5, 0, 0.3814], ["Zr", "2b", 0.5, 0, 0.6568]], "relaxed_in": "r²SCAN", "starting_structure": "a calculated one from the Alexandria database"}, "values": {"plasma_frequency_eV": 2.97, "rms_fermi_velocity_1e5_m_per_s": 2.55, "resistivity_times_mean_free_path_1e-16_ohm_m2": 14.7, "lowest_plasma_frequency_eV": 1.9, "highest_plasma_frequency_eV": 3.44, "resistivity_times_mean_free_path_along_best_axis_1e-16_ohm_m2": 10.7, "resistivity_times_mean_free_path_along_worst_axis_1e-16_ohm_m2": 34.0}, "ground_state": {"method": "r²SCAN", "program": "dft", "energy_above_hull_meV_per_atom": 92, "magnetic_order": "none"}, "notes_on_the_results": {"notes": ["The plasma frequency is 3.44 eV along b, 3.31 along a and 1.90 along c, with a root mean square of 2.97. On their own k-mesh, these sums have 1.35 states per eV and atom at the Fermi level.", "The resistivity times λ is 10.7 × 10⁻¹⁶ Ω m² along a, 12.3 along b and 34.0 along c, with a harmonic mean of 14.7."]}, "run_times": {"this_property": ["r²SCAN single point with band energies, 3 runs (4 atoms, 480 k-points): from 29 s (bands at 136 k-points) to 45 s (bands at 320 k-points) on 4 vCPUs (Intel Xeon), summing to 1.8 min.", "BoltzTraP2, band interpolation and Boltzmann transport, 2 runs (4 atoms, 5 bands): 4 s (136 irreducible k-points) and 4 s (352 irreducible k-points) on 4 vCPUs (AMD EPYC).", "Together these used 7.9 vCPU-minutes."]}}